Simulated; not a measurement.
{"material": "amorphous SiO₂/largely crystalline HfO₂ with an oxide layer of 75% Tl and 25% Lu", "family": "dipole layers between amorphous silica and largely crystalline hafnia", "design": {"dopant": "Tl", "codopant": "Lu", "share": 25}, "added_cations_1e14_per_cm2": {"Lu": 1.81, "Tl": 5.44}, "method": "Learned potentials made this structure. NEP89 quenched the two films, and PET-MAD relaxed them, and then, with every mass set to 25 u, melted the middle of the stack at 5000 K, held it at 3200 K for 4.5 ps, cooled it to 1400 K in 9 ps and then to 100 K, and relaxed it. r²SCAN at 500 eV (PAW, Γ point, dipole correction) then relaxed it for up to 12 steps, towards 0.12 eV/Å. Atoms tagged 0 stayed where the potentials put them, and those tagged 2 moved as one body. The undoped stacks' and crystalline oxides' values were calculated beforehand in the DFT code, with the same PAW files. A threshold shift is the vacuum step of a blank, which is the same stack with a layer of HfO₂, less this stack's.", "check_against_measurements": "This method missed its check: for six elements, differences between mean shifts were 0.32 V off, where 0.25 was allowed and predicting no change gives 0.44. That supports a large change's direction, and not its size. The other quantities are unchecked. No measured shift was compared for Lu. No measured shift was compared for Tl.", "limits": "There is no silicon channel, gate metal or fixed charge, and the layer was put at the interface by hand. The potentials have no explicit long-range electrostatics. PET-MAD's energies favour large dipoles more than r²SCAN's do, so it probably exaggerates differences between layers. The slab's free faces can set its gap. The melt's height is fixed by an assumed volume for each oxide, which the added thickness mostly repeats.", "note": "This is one small glass. Its step scatters from glass to glass by 0.6 to 1.2 V, depending on the layer, so only the mean of many is a prediction. A state's shares are as the DFT code divides it among the atoms, and another division would give other shares.", "zero_of_the_shifts": "The blank only adds HfO₂ to HfO₂, which should shift nothing, yet its vacuum step lies 0.26 ± 0.05 V from that of the stack with no layer, for an unknown cause. So the zero of these shifts is unsure by about that much, and those from the blank were mostly more negative than the measured ones.", "threshold_shift_of_all_cells_V": {"mean": -0.872, "standard_error": 0.071, "cells": 125, "mean_from_the_stack_with_no_layer": -0.607}, "r2SCAN": {"vacuum_step_hafnia_less_silica_eV": -0.61, "slab_gap_eV": 3.15, "highest_filled_state_shares": {"O": 0.95, "Si": 0.0, "Hf": 0.05, "Tl": 0.0, "Lu": 0.0}, "lowest_empty_state_shares": {"O": 0.32, "Si": 0.01, "Hf": 0.06, "Tl": 0.61, "Lu": 0.01}, "threshold_shift_V": -0.983, "largest_force_left_eV_per_angstrom": 0.112, "dopants": {"Lu": {"effective_coordination_number": 4.42, "oxygen_bond_angstrom": 2.155, "share_of_its_oxygens_on_Si": 0.22, "share_of_its_oxygens_on_Hf": 0.78}, "Tl": {"effective_coordination_number": 3.72, "oxygen_bond_angstrom": 2.656, "share_of_its_oxygens_on_Si": 0.61, "share_of_its_oxygens_on_Hf": 0.61}}, "Si_O_Si_bridges": 43, "oxygens_on_one_Si": 10, "O_O_bonds": 0}, "structure_from_the_learned_potentials": {"cell_angstrom": [10.5, 10.5, 29.0], "elements": "O O O Si O Si O Si O O O Si Si O Si O Si O O Si O O O Si Si O O O Si Si O Si O Si O Si O Si O Si O O Si O Si O O O O Si O O O O O O O O O O Si O Si O Si O O O O O Si O O O O O Hf O Hf Hf Hf Hf O O O O Hf O O Hf O O Hf O O Hf O O Hf O O O Hf O O O O Hf O Hf Hf O O O Hf O Hf O Hf O Hf O O Hf O O O O O O O O O O Hf Hf O Hf O Hf O O Hf O Tl Lu O Tl O O Lu Tl Tl Tl O Tl O O", "tags": "00010110010111000001011011011100011010101001101101001010110000110101000111112111221121212222221222112111212122122211121211122221211211212212211211111111111111", "positions_angstrom": [[5.747, 2.725, 7.57], [1.735, 3.892, 5.602], [0.318, 4.396, 7.748], [6.377, 2.9, 9.056], [6.294, 5.914, 7.431], [10.489, 6.791, 16.444], [2.385, 5.074, 9.419], [0.259, 4.372, 6.121], [9.318, 0.576, 5.34], [0.506, 3.954, 13.06], [5.131, 6.697, 5.335], [9.574, 9.964, 10.645], [0.784, 5.058, 9.1], [9.2, 5.602, 11.937], [8.843, 1.992, 6.0], [10.344, 5.91, 5.718], [7.461, 5.685, 8.533], [9.013, 8.357, 5.98], [1.593, 8.544, 7.704], [6.82, 10.243, 9.347], [6.5, 4.325, 5.38], [5.556, 9.319, 9.956], [9.576, 10.108, 12.218], [5.953, 2.95, 5.982], [1.198, 8.03, 9.202], [4.25, 5.8, 11.098], [3.918, 0.04, 8.567], [0.121, 4.244, 10.336], [7.649, 6.132, 11.565], [4.909, 9.245, 8.417], [9.634, 3.344, 5.51], [9.035, 6.769, 6.182], [1.346, 0.962, 8.373], [0.175, 4.915, 11.824], [5.313, 3.459, 10.16], [6.416, 5.857, 5.801], [0.294, 9.031, 10.078], [2.049, 9.017, 6.222], [6.843, 1.381, 9.529], [10.226, 0.905, 8.403], [7.407, 6.423, 9.97], [4.352, 7.884, 7.674], [3.193, 3.701, 6.33], [0.384, 6.633, 9.123], [2.749, 6.122, 10.623], [0.735, 9.336, 5.364], [2.557, 7.651, 10.069], [1.603, 5.861, 11.819], [9.304, 1.963, 7.569], [5.085, 4.413, 11.486], [8.743, 6.346, 7.755], [9.842, 10.011, 7.677], [0.458, 7.937, 15.308], [4.4, 3.028, 5.417], [6.359, 9.82, 7.802], [3.531, 5.275, 6.811], [4.209, 3.72, 12.646], [0.513, 7.563, 17.832], [7.236, 1.981, 5.665], [2.794, 10.474, 6.329], [9.833, 9.723, 6.076], [7.792, 6.409, 5.227], [10.164, 9.424, 15.292], [8.589, 9.212, 15.026], [3.943, 6.858, 6.437], [9.844, 0.942, 9.96], [7.516, 4.09, 8.85], [7.413, 7.312, 12.57], [2.828, 7.73, 5.624], [3.059, 2.506, 7.452], [2.815, 0.906, 7.682], [8.124, 9.557, 10.005], [1.977, 8.052, 20.017], [5.976, 9.507, 16.854], [3.511, 7.354, 17.235], [8.026, 3.757, 17.275], [0.487, 5.585, 23.343], [6.802, 5.09, 19.623], [9.762, 4.159, 18.088], [0.35, 1.666, 19.692], [2.238, 8.249, 22.238], [7.486, 5.585, 23.343], [10.212, 10.13, 16.802], [6.578, 1.492, 18.094], [7.487, 6.838, 21.759], [0.683, 0.043, 14.685], [9.236, 8.248, 22.241], [5.428, 2.803, 20.062], [7.484, 4.114, 21.955], [5.733, 2.998, 22.245], [0.485, 9.364, 21.955], [9.235, 4.437, 23.77], [7.488, 0.333, 23.349], [7.484, 1.587, 21.767], [0.444, 5.22, 16.458], [0.486, 0.332, 23.349], [5.741, 9.686, 23.77], [2.236, 4.435, 23.773], [2.453, 3.943, 17.155], [4.475, 10.346, 19.168], [7.489, 9.366, 21.952], [9.375, 5.823, 19.063], [7.502, 6.908, 19.51], [3.19, 2.113, 17.732], [5.731, 1.63, 23.721], [8.105, 8.799, 18.076], [2.234, 6.878, 23.711], [0.71, 6.518, 19.703], [5.736, 6.88, 23.713], [3.985, 5.585, 23.341], [6.351, 3.628, 18.47], [3.983, 4.112, 21.953], [9.234, 9.684, 23.773], [9.238, 1.628, 23.721], [1.471, 0.924, 16.559], [9.411, 8.0, 20.142], [7.278, 8.025, 16.211], [2.234, 1.625, 23.724], [9.987, 9.328, 18.729], [5.734, 4.44, 23.767], [3.884, 1.694, 19.623], [6.174, 8.396, 19.96], [4.656, 4.335, 17.589], [2.234, 2.995, 22.248], [0.486, 6.837, 21.758], [3.986, 6.838, 21.758], [2.239, 9.683, 23.768], [6.471, 6.724, 17.641], [9.238, 6.878, 23.715], [9.279, 0.407, 19.56], [1.342, 0.063, 18.679], [0.486, 1.585, 21.766], [2.033, 2.613, 15.481], [5.88, 7.053, 15.149], [9.234, 2.997, 22.247], [4.785, 6.15, 16.558], [3.983, 1.586, 21.766], [5.739, 8.249, 22.239], [1.53, 4.937, 18.769], [3.988, 0.332, 23.348], [3.991, 9.365, 21.954], [9.549, 3.167, 19.857], [6.477, 10.046, 18.674], [0.486, 4.112, 21.956], [2.959, 8.493, 14.496], [2.495, 3.947, 13.854], [0.536, 2.538, 17.694], [1.002, 1.098, 12.439], [6.604, 4.875, 11.927], [3.202, 5.049, 15.57], [3.006, 8.991, 18.391], [8.081, 1.543, 15.972], [4.849, 0.971, 15.743], [7.0, 9.545, 12.821], [2.899, 10.098, 16.44], [7.906, 5.024, 14.427], [2.168, 2.546, 20.164], [8.886, 6.745, 16.272]]}, "structure_after_r2SCAN": {"cell_angstrom": [10.5, 10.5, 29.0], "elements": "O O O Si O Si O Si O O O Si Si O Si O Si O O Si O O O Si Si O O O Si Si O Si O Si O Si O Si O Si O O Si O Si O O O O Si O O O O O O O O O O Si O Si O Si O O O O O Si O O O O O Hf O Hf Hf Hf Hf O O O O Hf O O Hf O O Hf O O Hf O O Hf O O O Hf O O O O Hf O Hf Hf O O O Hf O Hf O Hf O Hf O O Hf O O O O O O O O O O Hf Hf O Hf O Hf O O Hf O Tl Lu O Tl O O Lu Tl Tl Tl O Tl O O", "tags": "00010110010111000001011011011100011010101001101101001010110000110101000111112111221121212222221222112111212122122211121211122221211211212212211211111111111111", "positions_angstrom": [[5.747, 2.725, 7.57], [1.735, 3.892, 5.602], [0.318, 4.396, 7.748], [6.382, 2.9, 9.06], [6.294, 5.914, 7.431], [10.507, 6.897, 16.413], [2.389, 5.072, 9.399], [0.259, 4.372, 6.121], [9.318, 0.576, 5.34], [0.484, 3.965, 13.053], [5.131, 6.697, 5.335], [9.586, 9.963, 10.637], [0.786, 5.058, 9.1], [9.218, 5.645, 11.896], [8.843, 1.992, 6.0], [10.344, 5.91, 5.718], [7.461, 5.685, 8.533], [9.013, 8.357, 5.98], [1.593, 8.544, 7.704], [6.825, 10.24, 9.341], [6.5, 4.325, 5.38], [5.561, 9.317, 9.946], [9.591, 10.091, 12.205], [5.953, 2.95, 5.982], [1.205, 8.026, 9.201], [4.282, 5.813, 11.038], [3.918, 0.04, 8.567], [0.128, 4.241, 10.33], [7.659, 6.168, 11.554], [4.915, 9.246, 8.413], [9.634, 3.344, 5.51], [9.035, 6.769, 6.182], [1.346, 0.962, 8.373], [0.173, 4.924, 11.816], [5.332, 3.457, 10.173], [6.416, 5.857, 5.801], [0.306, 9.035, 10.066], [2.049, 9.017, 6.222], [6.848, 1.378, 9.514], [10.226, 0.905, 8.403], [7.399, 6.436, 9.956], [4.352, 7.884, 7.674], [3.193, 3.701, 6.33], [0.388, 6.632, 9.118], [2.769, 6.114, 10.6], [0.735, 9.336, 5.364], [2.567, 7.646, 10.054], [1.631, 5.835, 11.8], [9.304, 1.963, 7.569], [5.109, 4.44, 11.483], [8.743, 6.346, 7.755], [9.842, 10.011, 7.677], [0.476, 8.036, 15.274], [4.4, 3.028, 5.417], [6.357, 9.825, 7.792], [3.531, 5.275, 6.811], [4.218, 3.777, 12.645], [0.524, 7.662, 17.8], [7.236, 1.981, 5.665], [2.794, 10.474, 6.329], [9.833, 9.723, 6.076], [7.792, 6.409, 5.227], [10.185, 9.518, 15.257], [8.609, 9.299, 14.987], [3.943, 6.858, 6.437], [9.849, 0.943, 9.957], [7.516, 4.09, 8.85], [7.436, 7.369, 12.533], [2.828, 7.73, 5.624], [3.059, 2.506, 7.452], [2.815, 0.906, 7.682], [8.137, 9.563, 9.982], [1.988, 8.166, 19.968], [6.02, 9.638, 16.814], [3.55, 7.536, 17.11], [8.05, 3.857, 17.23], [0.51, 5.68, 23.308], [6.86, 5.192, 19.585], [9.785, 4.267, 18.043], [0.378, 1.78, 19.655], [2.261, 8.344, 22.203], [7.508, 5.68, 23.308], [10.226, 10.21, 16.77], [6.582, 1.606, 18.057], [7.51, 6.932, 21.724], [0.684, 0.161, 14.654], [9.259, 8.343, 22.206], [5.45, 2.926, 20.032], [7.507, 4.208, 21.92], [5.756, 3.093, 22.21], [0.508, 9.459, 21.92], [9.257, 4.532, 23.735], [7.51, 0.428, 23.314], [7.507, 1.682, 21.732], [0.464, 5.328, 16.398], [0.509, 0.427, 23.314], [5.764, 9.781, 23.736], [2.259, 4.53, 23.738], [2.491, 4.041, 17.142], [4.511, 10.458, 19.129], [7.512, 9.461, 21.917], [9.401, 5.926, 19.017], [7.537, 7.015, 19.493], [3.233, 2.214, 17.702], [5.754, 1.724, 23.687], [8.135, 8.886, 18.052], [2.257, 6.972, 23.676], [0.727, 6.618, 19.676], [5.759, 6.975, 23.678], [4.008, 5.68, 23.306], [6.373, 3.742, 18.445], [4.005, 4.207, 21.918], [9.257, 9.779, 23.738], [9.26, 1.722, 23.687], [1.476, 1.037, 16.518], [9.447, 8.093, 20.112], [7.298, 8.139, 16.191], [2.256, 1.72, 23.689], [10.018, 9.433, 18.703], [5.756, 4.534, 23.732], [3.925, 1.799, 19.606], [6.202, 8.504, 19.923], [4.679, 4.459, 17.574], [2.257, 3.09, 22.213], [0.508, 6.932, 21.723], [4.009, 6.933, 21.723], [2.261, 9.778, 23.734], [6.472, 6.85, 17.632], [9.261, 6.973, 23.68], [9.307, 0.515, 19.518], [1.364, 0.17, 18.64], [0.509, 1.68, 21.731], [2.052, 2.735, 15.449], [5.954, 7.097, 15.12], [9.257, 3.092, 22.212], [4.821, 6.267, 16.536], [4.006, 1.681, 21.731], [5.762, 8.344, 22.204], [1.55, 5.052, 18.72], [4.011, 0.427, 23.314], [4.013, 9.46, 21.92], [9.577, 3.274, 19.809], [6.521, 10.155, 18.641], [0.509, 4.207, 21.921], [3.074, 8.54, 14.587], [2.5, 4.094, 13.854], [0.563, 2.648, 17.657], [0.984, 1.156, 12.424], [6.618, 4.912, 11.925], [3.241, 5.162, 15.556], [3.034, 9.122, 18.359], [8.119, 1.656, 15.927], [4.857, 1.167, 15.782], [7.048, 9.608, 12.795], [2.918, 10.232, 16.422], [7.94, 5.13, 14.47], [2.198, 2.644, 20.127], [8.9, 6.845, 16.245]]}, "run_times": ["melt and quench of 2 cells with the learned potential PET-MAD, 64 runs (158 atoms): 1,978 to 5,809 s each on 4 vCPUs (AMD EPYC, Intel Xeon).", "r²SCAN relaxation, 126 runs (158 atoms): 113 to 1,008 s each on 16 vCPUs (AMD EPYC, Intel Xeon).", "HSE06 single point, 3 runs (158 atoms): 393 to 486 s each on 16 vCPUs (AMD EPYC)."]}